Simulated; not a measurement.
{"formula": "BaAgSF", "space_group": "P4/nmm", "property": "Seebeck coefficient against doping and temperature", "of": {"carriers": "holes"}, "method": {"name": "Boltzmann equation at a constant relaxation time, on r²SCAN's bands with spin–orbit coupling", "program": "The DFT code and BoltzTraP2 26.3.1", "known_error": "In our only tests with gaps over 1 eV in r²SCAN, on three oxides and TiCoSb, whose gaps reach 2.2 eV, it fell short of all 14 measured coefficients, typically by a third. Our checks add no k-points between the lines that a note describes, so a value can occasionally be off by several times what they show, above all where many bands cross near an edge, as in a supercell."}, "notes": ["Each mass is that of one parabolic band with as many holes and the same conductivity or Seebeck coefficient.", "While one sign of carrier conducts, the coefficient depends on how the relaxation time changes with energy, and not on its length. The second set of values has scattering in proportion to the density of states, which in doped crystals missed measurements by more, nearly always falling short, and sometimes had the wrong sign.", "The highest power factor is sought among the dopings of 10¹⁷ to 10²¹ per cm³ that give the coefficient the carriers' own sign, and leave the Fermi level within 0.5 eV of the gap.", "Doping only moves the Fermi level in the static crystal's bands, which is crude at 10²¹ per cm³. Phonon drag and polarons are left out, and whether the crystal can be so doped or so heated isn't calculated.", "The remaining notes are on the crystal's structure and ground state.", "r²SCAN puts Cu's and Ag's filled d levels too high, so such a compound's gap is typically 0.6 to 1.1 eV too narrow, and can close."], "caution": "Some of these results are doubtful; see the notes after them.", "structure": {"origin_choice": 2, "cell": {"a": 4.245, "c": 9.37}, "sites": [["Ag", "2a", 0.75, 0.25, 0], ["Ba", "2c", 0.25, 0.25, 0.3339], ["S", "2c", 0.25, 0.25, 0.8239], ["F", "2b", 0.75, 0.25, 0.5]], "relaxed_in": "r²SCAN", "starting_structure": "a calculated one from the Materials Project"}, "values": {"net_doping_per_cm3": [1e+18, 1e+19, 1e+20, 1e+21], "seebeck_coefficient_microvolt_per_K": {"300 K": [633, 434, 237, 60], "600 K": [693, 495, 296, 104], "900 K": [728, 530, 331, 137]}, "seebeck_coefficient_with_scattering_by_density_of_states_microvolt_per_K": {"300 K": [616, 418, 223, 49], "600 K": [676, 478, 280, 85], "900 K": [706, 508, 309, 109]}, "seebeck_coefficient_by_axis_microvolt_per_K": {"a": {"300 K": [633, 435, 237, 60], "600 K": [693, 495, 296, 104], "900 K": [728, 530, 331, 136]}, "c": {"300 K": [546, 348, 153, null], "600 K": [null, null, null, null], "900 K": [null, null, null, null]}}, "conductivity_over_relaxation_time_1e18_per_ohm_m_s": {"300 K": [0.023, 0.23, 2.2, 20], "600 K": [0.021, 0.21, 2.0, 18], "900 K": [0.018, 0.18, 1.8, 16]}, "conductivity_over_relaxation_time_by_axis_1e18_per_ohm_m_s": {"a": {"300 K": [0.034, 0.34, 3.4, 30], "600 K": [0.031, 0.31, 3.0, 27], "900 K": [0.027, 0.27, 2.7, 24]}, "c": {"300 K": [0.00035, 0.0034, 0.027, null], "600 K": [null, null, null, null], "900 K": [null, null, null, null]}}, "undoped_seebeck_coefficient_microvolt_per_K": {"900 K": -488}, "undoped_seebeck_coefficient_with_scattering_by_density_of_states_microvolt_per_K": {"900 K": -1014}, "undoped_seebeck_coefficient_by_axis_microvolt_per_K": {"a": {"900 K": -343}, "c": {"900 K": -1118}}, "undoped_conductivity_over_relaxation_time_1e18_per_ohm_m_s": {"900 K": 5.7e-05}, "undoped_conductivity_over_relaxation_time_by_axis_1e18_per_ohm_m_s": {"a": {"900 K": 7e-05}, "c": {"900 K": 3.2e-05}}, "undoped_carriers_of_each_sign_per_cm3": {"900 K": 830000000000000.0}, "fermi_level_below_the_valence_band_top_eV": {"300 K": [-0.13, -0.07, 0.0, 0.12], "600 K": [-0.31, -0.19, -0.06, 0.11], "900 K": [-0.5, -0.32, -0.14, 0.08]}, "conductivity_mass_in_electron_masses": {"300 K": [1.2, 1.2, 1.3, 1.4], "600 K": [1.4, 1.4, 1.4, 1.6], "900 K": [1.5, 1.5, 1.6, 1.8]}, "seebeck_mass_in_electron_masses": {"300 K": [2.9, 2.9, 2.8, 2.0], "600 K": [2.3, 2.3, 2.3, 1.9], "900 K": [2.1, 2.0, 2.0, 1.8]}, "highest_power_factor_over_relaxation_time_1e10_W_per_m_K2_s": {"300 K": 14, "600 K": 25, "900 K": 32}, "doping_at_that_power_factor_per_cm3": {"300 K": 2e+20, "600 K": 4e+20, "900 K": 6e+20}, "seebeck_coefficient_at_that_power_factor_microvolt_per_K": {"300 K": 169, "600 K": 176, "900 K": 181}, "gap_of_these_bands_eV": 1.9}, "ground_state": {"method": "r²SCAN", "program": "dft", "energy_above_hull_meV_per_atom": 0, "magnetic_order": "none"}, "notes_on_the_results": {"notes": ["The bands have a gap of 1.90 eV, against a gap of 1.90 eV without spin–orbit coupling.", "Within 0.3 eV of their top, the valence bands have maxima at Γ (one valley, shared by 2 bands).", "The sums count the calculated bands' states within 1.2 eV of the band edges, with BoltzTraP2's limit on the Fermi function's argument (fd._FD_XMAX) set to 60. For the second set, our script finds the mean squared velocity at each energy in bins of 0.005 meV, on up to eight randomly shifted k-meshes.", "BoltzTraP2 interpolated the bands from 236 k-points that symmetry leaves distinct, and misses further points near the edges by about 1 meV. The crystal's lattice planes lie up to 9.4 Å apart, so each k-point near a band edge was put on a line of 12 across the zone, at right angles to those planes. As a check, the sums were repeated with lines of half as many, and with a Fourier series that is smoother from one line to the next, each time with other random shifts. That changes the given tables of Seebeck coefficients and conductivities by 4% or less, with a coefficient's size taken as at least 86 μV/K and at most 500. Any that it changes by over 5%, or doesn't give, is null, as is an axis's coefficient wherever its conductivity is. So is any mass or power factor that rests on one, or itself changes by over 10%, or whose best doping isn't settled.", "The undoped values hang on the gap, and the coefficient above all on the assumption that electrons and holes have the same relaxation time. At 900 K they hold only for a perfect crystal, since a real one's defects can outnumber so few carriers. At 300 and 600 K so few carriers cross the gap that they aren't given.", "The values without an axis are for grains of all orientations side by side. It can conduct under 5% as well along c as it does at best, so the coefficient there is of little use."]}, "run_times": {"this_property": ["r²SCAN+SOC single point with band energies, 3 runs (8 atoms, 64 k-points): from 10 s (bands at 32 k-points) to 12 s (bands at 64 k-points) on 16 vCPUs (AMD EPYC), summing to 34 s.", "r²SCAN+SOC single point with band energies (8 atoms, 64 k-points, bands at 118 k-points): 2.1 min on 4 vCPUs (Intel Xeon).", "BoltzTraP2, band interpolation and Boltzmann transport, 3 runs (8 atoms, 6 bands): from 7 s (236 irreducible k-points) to 11 s (176 irreducible k-points) on 4 vCPUs (AMD EPYC), summing to 27 s.", "BoltzTraP2, band interpolation and search for valleys (8 atoms, 6 bands, 124 irreducible k-points): 2 s on 4 vCPUs (Intel Xeon).", "Together these used 19 vCPU-minutes."]}}